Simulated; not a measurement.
{"formula": "LuSe2Br2", "space_group": "P-1", "property": "refractive index and optical absorption", "method": {"name": "r²SCAN+rVV10 by independent particles, moved to HSE06's gap, without excitons, local fields, phonons or spin–orbit coupling", "program": "dft", "known_error": "In our tests on 54 crystals with direct gaps over 1.2 eV, it missed the refractive index measured below the gap by 3% on average, while Abbe numbers were about a quarter too high, and absorption near the edge was often only half the measured."}, "notes": ["Local fields would lower the index and the absorption most for light polarised perpendicular to its layers. In our tests on four layered semiconductors, that index less the one within the layers was 0.2 to 0.6 too high, so a large birefringence may be half the real one, and a small one many times too small or of the wrong sign.", "The onsets share the error of HSE06's gap. In our tests on 150 semiconductors to which it gave 1 to 4 eV, HSE06 missed the measured gap by 0.3 eV on average, and was up to about 1 eV too narrow in ionic ones.", "Coordinates of k are in the reciprocal axes of the conventional cell.", "The remaining notes are on the crystal's structure and ground state.", "The gap in r²SCAN+rVV10 is typically 20 to 30% too narrow, by our tests."], "structure": {"cell": {"a": 7.06, "b": 7.626, "c": 7.86, "alpha": 121.56, "beta": 87.1, "gamma": 117.17}, "sites": [["Lu", "2i", 0.1626, 0.3261, 0.4969], ["Se", "2i", 0.069, 0.1919, 0.794], ["Se", "2i", 0.2382, 0.9511, 0.4269], ["Br", "2i", 0.1519, 0.7315, 0.7649], ["Br", "2i", 0.4105, 0.3871, 0.2347]], "relaxed_in": "r²SCAN+rVV10", "starting_structure": "a calculated one from the Alexandria database"}, "values": {"refractive_index_at_long_wavelengths": 2.27, "electronic_permittivity": 5.14, "refractive_index_at_589_nm": 2.78, "refractive_index_at_589_nm_by_polarisation": {"at 33° from b": 2.39, "at 5° from a": 2.6, "at 24° from c": 3.27}, "birefringence_at_long_wavelengths": 0.34, "birefringence_at_589_nm": 0.882, "abbe_number": null, "onset_of_direct_absorption_at_1_per_μm_eV": 2.11, "onset_above_band_gap_eV": 0.16, "onset_of_direct_absorption_at_10_per_μm_eV": 2.17, "direct_absorption_at_589_nm_per_μm": 0, "efficiency_of_an_ideal_solar_cell_0.5_μm_thick_by_direct_absorption_percent": 13.9}, "ground_state": {"method": "r²SCAN+rVV10", "program": "dft", "energy_above_hull_meV_per_atom": 75, "magnetic_order": "none"}, "notes_on_the_results": {"notes": ["Every transition is moved up by 0.60 eV, which makes the least direct gap 2.11 eV, as in HSE06. The band gap in HSE06 is 1.95 eV, and without phonons nothing is absorbed between the two.", "The transition across r²SCAN+rVV10's least direct gap, at a point near k = (−0.23, 0.01, 0.27), is weak: its Kane energy 2|p|²/m is 0.02 eV, as a mean over polarisations. The first transition at that point whose mean Kane energy is 1 eV or more lies 1.05 eV higher. But absorption is strong just above that gap, so the transition across the least direct gap doesn't describe the edge.", "The polarisations' onsets lie close together: their spread, from where one reaches 1 per μm to where all do, is 0.07 eV.", "Up to 9 eV, the mean ε₂, smoothed by 0.1 eV, has peaks of 1.1 at 2.2 eV, 4.6 at 3.0 eV, 6.4 at 7.1 eV and 5.6 at 7.8 eV.", "The mean index rises by 0.4185 from 656 to 486 nm, for an Abbe number of 4.3, which doesn't count, since the crystal absorbs at or near those wavelengths.", "Sunlight (AM1.5G) offers 15.7 mA/cm² above the band gap of 1.95 eV, of which a film 500 nm thick on a mirror, with no reflection at its front, absorbs 9.2 by direct transitions. With only the radiative loss of a perfect absorber with that gap, a film's efficiency would be 13.9%."]}, "run_times": {"this_property": ["HSE06 single point with band energies (10 atoms, 60 k-points, bands at 11 k-points): 46 s on 32 vCPUs (Intel Xeon).", "r²SCAN+rVV10 single point with independent-particle optics (10 atoms, 4×4×4 k-mesh, 136 bands, k·p interpolation between the k-points): 1.9 min on 4 vCPUs (Intel Xeon).", "r²SCAN+rVV10 single point with independent-particle optics (10 atoms, 4×4×4 k-mesh, 1 k-point for the optics, 30 empty bands): 25 s on 16 vCPUs (Intel Xeon).", "Together these used 39 vCPU-minutes."]}}